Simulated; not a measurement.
{"formula": "CaCoN3", "space_group": "Pmma", "property": "band gap", "method": {"name": "HSE06, without phonons or spin–orbit coupling", "program": "dft", "known_error": "In our tests HSE06 left no gap in two magnets that are measured to have one of about 1 eV or more."}, "notes": ["The calculation keeps the crystal's symmetry, so it could miss a gap that needs orbitals or charges to order, or atoms to pair.", "The remaining notes are on the crystal's structure and ground state.", "r²SCAN can give a metal moments that are too large, or that the real one lacks, and can choose the wrong order."], "caution": "The crystal's structure or ground state is in some doubt; see the notes after the results.", "structure": {"cell": {"a": 5.763, "b": 3.399, "c": 7.088}, "sites": [["Ca", "2e", 0.25, 0, 0.1723], ["Co", "2f", 0.25, 0.5, 0.8469], ["N", "2b", 0, 0.5, 0], ["N", "2f", 0.25, 0.5, 0.4386], ["N", "2f", 0.25, 0.5, 0.6015]], "relaxed_in": "r²SCAN", "starting_structure": "a calculated one from the Alexandria database"}, "values": {"band_gap_eV": 0.0}, "ground_state": {"method": "r²SCAN", "program": "dft", "energy_above_hull_meV_per_atom": 49, "band_gap_eV": 0.0, "magnetic_order": "antiferromagnetic"}, "notes_on_the_results": {"notes": ["The valence and conduction bands overlap, by at least 0.54 eV.", "The remaining notes are on the crystal's structure and ground state.", "Another structure of this formula, one from OQMD in space group C2/m, lies 20 meV per atom below the crystal.", "Without a U, r²SCAN may turn an insulating nitride with moments into a metal: in our tests HSE06 opened a gap of over 0.3 eV in 12 of 40 such metals."]}, "run_times": {"this_property": ["HSE06 single point with band energies, 2 runs (20 atoms, 48 k-points, bands at 6 k-points, spin-polarised): 71 s each on 16 vCPUs.", "PBEsol+U single point, 4 runs (20 atoms, 15 k-points, spin-polarised): 8 to 10 s each on 4 vCPUs (AMD EPYC), summing to 35 s.", "PBEsol+U search for the lowest filling of the orbitals (20 atoms, 15 k-points, spin-polarised, light settings): 28 s on 4 vCPUs (AMD EPYC).", "Together these used 42 vCPU-minutes."]}}